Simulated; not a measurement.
{"formula": "MnCrGeO6", "space_group": "P4_2nm", "property": "surface energy and band edges", "of": {"face": "(1 0 1)", "terminations": ["O, with Ge at 0.11 Å, O at 0.24 Å, O at 1.31 Å and Mn at 1.43 Å beneath it as cut", "O, with Cr at 0.11 Å, O at 0.22 Å, O at 1.31 Å and Mn at 1.42 Å beneath it as cut"]}, "method": {"name": "r²SCAN+U (U = 1.7 eV on Mn and 1 eV on Cr) on a slab", "program": "dft", "known_error": "Magnets with a gap are untested, and on ten faces of other crystals ionisation energies were on average 0.8 eV too low in r²SCAN and 0.4 eV off in HSE06, and up to 1.7 and 1.1 too low. No slab in those tests had a U."}, "notes": ["The slab was started in the crystal's magnetic order, and no other was tried at the face.", "The band edges are the crystal's own, and leave out the face's states in the gap, which either side may hold.", "The moments are sizes, for each element's outermost atoms, however deep those lie. Each is within a sphere whose radius is about 0.4 of its atom's shortest bond, so a change in that bond at the face changes the value by that alone.", "The cut breaks 9.3 Cr–O (1.89 to 1.91 Å) and 9.3 Ge–O (1.88 to 1.89 Å) bonds per nm², for the two new faces together.", "The slab's two sides differ, so its energy and stress are their means, and any pair of numbers is in the order of the terminations.", "The slab is bare and stoichiometric. A learned potential (PET-OMat) chose its cut and starting positions, from which r²SCAN+U relaxed it, with its middle held. A reconstruction may have been missed.", "The remaining notes are on the crystal's structure and ground state.", "In our tests on oxides, the gap in r²SCAN with a U missed measured ones by 0.5 eV on average, and was about as often too wide as too narrow.", "r²SCAN+U can choose the wrong magnetic order, or give one to a crystal that really has none."], "caution": "Some of these results are doubtful; see the notes after them.", "structure": {"cell": {"a": 4.397, "c": 8.702}, "sites": [["Mn", "2a", 0, 0, 0], ["Cr", "2a", 0, 0, 0.332], ["Ge", "2a", 0, 0, 0.6642], ["O", "4c", 0.1956, 0.1956, 0.8307], ["O", "4c", 0.1959, 0.1959, 0.5004], ["O", "4c", 0.1966, 0.1966, 0.1644]], "relaxed_in": "r²SCAN+U (U = 1.7 eV on Mn and 1 eV on Cr)", "starting_structure": "a calculated one from the Alexandria database", "slab": {"atoms": 180, "thickness_A": 19.6, "surface_cell": {"a": 8.79, "b": 9.75, "gamma": 90.0}}}, "values": {"mean_surface_energy_J_per_m2": 1.28, "ionisation_energy_eV": [7.8, 7.77], "electron_affinity_eV": [6.95, 6.91], "filled_surface_states_above_valence_top_eV": 0.35, "mean_tensile_surface_stress_averaged_over_directions_N_per_m": -0.7, "outer_atoms_move_out_from_slab_middle_A": [{"O": 0.12}, {"O": 0.99}], "moment_within_spheres_of_topmost_atoms_μB": [{"Mn": 2.64, "Cr": 1.68}, {"Mn": 3.26, "Cr": 0.73}], "their_moment_within_spheres_in_the_crystal_μB": [{"Mn": 2.59, "Cr": 1.73}, {"Mn": 2.59, "Cr": 1.73}]}, "ground_state": {"method": "r²SCAN+U", "program": "dft", "energy_above_hull_meV_per_atom": 21, "magnetic_order": "antiferromagnetic"}, "notes_on_the_results": {"notes": ["Relaxing moves O atoms by up to 1.6 Å, so the values are of a face that has rearranged, and may no longer end as it was cut.", "A calculation of the band edges in HSE06 failed.", "In the slab's middle, the orbitals that have a U started from the crystal's own filling. Near its faces they went on from a thinner slab's, which had started from that too. The free atoms were slightly shaken. Some or all of the outer Cr and Mn ions ended in another filling than the crystal's. The outer ions' other fillings weren't searched, and one may lie lower."]}, "run_times": {"this_property": ["The learned potential PET-OMat, first guess at the structure, which DFT may not use (36 atoms): 14 s on 4 vCPUs (AMD EPYC).", "The learned potential PET-OMat, screening and relaxations of candidate slabs, 6 runs: from 6 s (at most 96 atoms) to 4.9 min (at most 200 atoms, 1 face) on 16 vCPUs, summing to 13 min.", "r²SCAN+U relaxation in a fixed cell, 8 runs (spin-polarised): from 2.8 min (36 atoms, 96 k-points, 5 steps) to 29 min (180 atoms, 9 k-points, cell with vacuum, 8 steps) on 16 vCPUs (Intel Xeon), summing to 1.9 h.", "r²SCAN+U relaxation in a fixed cell (216 atoms, 8 k-points, spin-polarised, cell with vacuum, 7 steps): 24 min on 32 vCPUs (Intel Xeon).", "r²SCAN+U single point, 12 runs (spin-polarised): from 45 s (36 atoms, 96 k-points) to 22 min (180 atoms, 12 k-points, cell with vacuum) on 16 vCPUs (Intel Xeon), summing to 96 min.", "r²SCAN+U single point with band energies, 4 runs (spin-polarised): from 21 s (36 atoms, 75 k-points, bands at 1 k-point) to 30 min (216 atoms, 10 k-points, bands at 17 k-points, cell with vacuum) on 16 vCPUs (Intel Xeon), summing to 86 min.", "r²SCAN+U single point with band energies (36 atoms, 32 k-points, bands at 1 k-point, spin-polarised): 35 s on 4 vCPUs (Intel Xeon).", "HSE06 single point with band energies (36 atoms, 32 k-points, bands at 4 k-points, spin-polarised): 1.8 min on 16 vCPUs (Intel Xeon).", "HSE06 single point, unfinished, 2 runs (108 atoms, 4 k-points, spin-polarised, cell with vacuum): 20 h each on 32 vCPUs (Intel Xeon).", "Together these used 1375 vCPU-hours.", "These runs were for 3 cuts of its faces together."]}}